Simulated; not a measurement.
{"step": "Mo(PF3)4* → Mo(PF3)3* + PF3*", "face": "β-Mo₂N(001)", "about": "Part of a network of reactions for the thermal atomic layer deposition of Mo2N on itself. The slab was cut from the crystal at rev-vdW-DF2's lattice (a = 4.244, c = 7.987 Å), and is 10.3 Å thick, with its lowest 67% of atoms held and Mo and N outermost. In rev-vdW-DF2 it had the lowest surface energy of 12 endings with the film's own formula, of 8 low-index faces that aren't polar, each in its smallest cell. In rev-vdW-DF2's tests of this slab with Cl, CO and an adatom, a finer k-mesh than the energies' moved an energy of adsorption by up to 0.03 eV (1.3%), a wider cell (where the site was the same) by 0.01 eV (0.4%), and more held layers by 0.01 eV (0.6%), where the percentages are of those energies' mean size. In rev-vdW-DF2 3.5% of the bulk crystal's phonon modes are imaginary, down to 125i cm⁻¹, so it may distort, though this slab didn't. By that functional's static energies this ending would take up more N wherever the film is stable, so a lone fragment here binds to a face that would probably be partly covered. Vibrations are taken on a rigid slab, so by the reduced mass the stretch of a bond to one of its N, other than H's, can be a quarter or more too low. The film is taken to be this form of the crystal, though it may grow in another, or be amorphous.", "method": "Plane-wave PAW DFT in our DFT code. rev-vdW-DF2 made the structures and vibrations, from starts that learned potentials proposed, and r²SCAN+rVV10, optB88-vdW and RPBE are single points on those structures. optB88-vdW is close kin to rev-vdW-DF2, so their agreement shows little, and RPBE has no dispersion, so it binds large fragments too weakly. A star marks what is adsorbed. Each fragment is alone in its cell on a clean face, where a film that grows is crowded and rough. Energies are electronic, with no zero-point energy unless they say so. The slab is Mo108N54, with its lowest 108 atoms held, in a cell of 1.62 nm² by 27.5 Å, with a dipole correction. Its k-mesh is 2×2 shifted for structures and 2×2 shifted for energies, which are extrapolated from a Gaussian smearing of 0.2 eV. Each energy had a search for lower electronic states. rev-vdW-DF2's also tested for a magnet, and the other methods have spin only where it found one. Wavenumbers are with the slab held still, so by the reduced mass the stretch of a bond to one of its atoms is too low, by up to about half where that atom is much the lighter. Reactants and products are each at their lowest found, and apart, from runs that aren't among those timed here. Atoms count as bonded within 1.22 times the sum of their covalent radii plus 0.1 Å, and hollows of different stacking aren't told apart.", "search": "The learned potential PET-MAD began 18 scans and 40 guesses with the bonds half made, and refined the lowest, which it also tried at 24 other places. Another learned potential climbed from 32 copies of the lowest tops. DFT tried 3 of the lowest paths, and a lower one may exist. Moves between sites and conformers are taken to be faster than the step. One calculator jumped between all these structures, which is the likely cause of any warning on its trajectory's energy.", "known_errors": ["Against 15 barriers of small molecules on Ru, Rh, Ir and NiAl, derived from measurements (three are those of functionals that match molecular beams, one of them RPBE), the mean absolute error was 0.41 eV (46% of the mean size) in rev-vdW-DF2, 0.50 (55%) in r²SCAN+rVV10, 0.35 (39%) in optB88-vdW and 0.16 (18%) in RPBE. On average rev-vdW-DF2 put the 7 from the gas 0.56 eV (77%) too low, the 5 splittings on the surface 0.29 eV (31%) too low and the 3 recombinations 0.28 eV (22%) too high. In rev-vdW-DF2, 29 differences between them of over 0.2 eV (0.87 on average) were 58% off, and 86% had the right sign. So rev-vdW-DF2 missed our pass mark (0.2 eV and 25%, with differences under 50% off and 85% right in sign). RPBE met it. Trends between faces are barely tested. No measured case had a halogen, a precursor or a large ligand, or was on Mo or a silicide.", "In all 26 whole reactions that were checked against tabulated enthalpies (of metal halides, carbonyls and RuO₄), all four methods put the way from the gaseous precursor to the film too far uphill, by a mean 1.6 to 1.9 eV a molecule (47% to 57% of the mean size). Their spread doesn't show this error, and how it's shared among the steps is unknown.", "A random 162 steps were searched again on PET-MAD alone, about three times as hard and from another seed. In rev-vdW-DF2 its top was over 0.1 eV lower (about 14% of a typical barrier) in 24, and that much higher in 11. Only 10 of the lower ones were converged saddles that lead to the products, and those were at most 0.5 eV lower.", "As a test of the program alone, VASP made r²SCAN+rVV10 single points on the same structures for 1099 steps of smaller fragments without spin. Its barriers differed from our DFT code's by a mean 0.004 eV (0.6% of their mean size), and by at most 0.03."], "outcome": "The top is a saddle that was converged on DFT's forces, with a negative curvature along its mode. DFT relaxations from its two sides gave the structures before and after it. Those could stop at 0.05 eV/Å, so either may be a shelf and no true minimum.", "top_above_the_reactants_eV": {"rev-vdW-DF2": 0.08, "r²SCAN+rVV10": 0.11, "optB88-vdW": 0.08, "RPBE": 0.28, "range": "0.20 eV, 145% of their mean size (0.03 eV without RPBE)"}, "reaction_energy_eV": {"rev-vdW-DF2": -0.03, "r²SCAN+rVV10": 0.03, "optB88-vdW": -0.02, "RPBE": -0.22, "range": "0.25 eV, of values near zero (0.06 eV without RPBE)", "signs": "too near zero to tell"}, "rates": {"about": "By transition-state theory, at kT/h over the highest in free energy of the top and the two sides, with no tunnelling, diffusion or count of equivalent paths. Where two fragments meet, a constant is per site, and is to be multiplied by both coverages. The adsorbate's atoms vibrate harmonically on a rigid slab, with imaginary modes and those under 50 cm⁻¹ raised to that, which understates the entropy of what is loosely bound.", "°C": [200, 300, 400], "forward": {"rev-vdW-DF2_zero_point_change_to_the_top_eV": -0.05, "rev-vdW-DF2_prefactor_over_the_top_at_300_°C_per_s": "8.7e+12", "log10_rate_constant_per_s": {"rev-vdW-DF2": [12.6, 12.7, 12.8], "r²SCAN+rVV10": [12.3, 12.4, 12.5], "optB88-vdW": [12.5, 12.6, 12.7], "RPBE": [10.5, 10.9, 11.3], "range": [2.1, 1.8, 1.5], "range_without_RPBE": [0.3, 0.3, 0.3]}}, "backward": {"rev-vdW-DF2_zero_point_change_to_the_top_eV": -0.02, "rev-vdW-DF2_prefactor_over_the_top_at_300_°C_per_s": "4.8e+11", "log10_rate_constant_per_s": {"rev-vdW-DF2": [10.7, 10.9, 11.0], "r²SCAN+rVV10": [11.0, 11.2, 11.3], "optB88-vdW": [10.7, 10.9, 11.0], "RPBE": [6.6, 7.5, 8.1], "range": [4.4, 3.7, 3.2], "range_without_RPBE": [0.3, 0.3, 0.3]}}}, "in_rev-vdW-DF2": {"apart": {"Mo(PF3)4*": "Mo to 4 Mo; P to 1 Mo (×4)", "Mo(PF3)3*": "Mo to 4 Mo and 1 N; P to 1 Mo; F to 1 Mo", "PF3*": "F to 1 Mo; P to 2 Mo"}, "along_the_path": {"before": {"eV_against_the_top_on_the_structures_mesh": -0.11, "parting_Mo1–P7_Å": 2.43, "bonded": "Mo to 4 Mo; P to 1 Mo (×3); F to 1 Mo (×2)"}, "top": {"eV_against_the_top_on_the_structures_mesh": 0.0, "parting_Mo1–P7_Å": 2.81, "bonded": "Mo to 4 Mo; F to 1 Mo (×2); P to 1 Mo (×2)"}, "after": {"eV_against_the_top_on_the_structures_mesh": -0.22, "parting_Mo1–P7_Å": 3.59, "bonded": "Mo to 4 Mo; F to 1 Mo (×4); P to 1 Mo (×2)"}}, "at_the_top": {"bonds_to_the_slab_Å": {"Mo1–Mo(s)": [2.82, 2.82, 2.85, 2.9], "F6–Mo(s)": [2.36], "P7–Mo(s)": [2.36], "F9–Mo(s)": [2.35], "P15–Mo(s)": [3.01]}, "own_bonds_Å": {"Mo1–P3": 2.33, "F2–P3": 1.59, "P3–F4": 1.6, "P3–F5": 1.61, "Mo1–P7": 2.81, "F6–P7": 1.72, "P7–F8": 1.59, "P7–F9": 1.73, "Mo1–P11": 2.33, "F10–P11": 1.59, "P11–F12": 1.61, "P11–F13": 1.6, "Mo1–P15": 2.31, "F14–P15": 1.61, "P15–F16": 1.61, "P15–F17": 1.59}, "bader_charge_e": -1.21, "bader_charges_e": {"Mo1": 0.42, "F2": -0.79, "P3": 2.06, "F4": -0.81, "F5": -0.81, "F6": -0.78, "P7": 1.78, "F8": -0.78, "F9": -0.77, "F10": -0.79, "P11": 2.06, "F12": -0.81, "F13": -0.81, "F14": -0.81, "P15": 2.03, "F16": -0.81, "F17": -0.79}, "work_function_eV": {"clean": 4.16, "with_it": 5.35}, "d_band_centre_of_the_bonded_atoms_when_clean_eV": -0.33, "largest_move_of_a_slab_atom_Å": 0.17, "wavenumbers_cm-1": "73i 40 42 45 52 53 62 68 74 84 88 102 106 114 115 153 182 185 196 201 204 215 219 225 232 276 293 305 323 333 344 353 366 371 391 433 474 479 483 493 497 711 714 716 723 751 752 763 776 782 833", "structure_Å": "Mo1 0.00 0.00 1.68; F2 -0.49 -1.82 4.53; P3 -0.32 -1.92 2.95; F4 0.80 -3.07 3.00; F5 -1.56 -2.93 2.74; F6 -3.93 1.30 1.97; P7 -2.80 0.00 1.93; F8 -2.83 -0.01 3.52; F9 -3.93 -1.30 1.96; F10 -0.50 1.81 4.53; P11 -0.32 1.92 2.96; F12 -1.56 2.93 2.74; F13 0.80 3.06 3.01; F14 3.13 -1.19 2.62; P15 2.05 0.00 2.74; F16 3.13 1.20 2.62; F17 2.06 0.00 4.33; Mo(s) 2.08 0.00 -0.27; Mo(s) -2.09 0.00 -0.33; Mo(s) 0.06 -2.08 -0.23; Mo(s) 0.06 2.08 -0.23; Mo(s) -4.25 2.07 -0.24; Mo(s) -4.25 -2.07 -0.24"}}, "notes": ["Whatever has over nine atoms other than H is in a wider cell than the rest. Each energy is taken against its own cell's clean slab."], "run_times": ["a search for a fragment's poses with the learned potential PET-MAD (179 atoms): 2,379 s on 16 vCPUs (AMD EPYC).", "a search for a step's saddles with the learned potential PET-MAD (179 atoms): 2,881 s on 16 vCPUs (Intel Xeon).", "rev-vdW-DF2 search for a saddle and its ends in our DFT code, with the learned potential PET-MAD choosing the steps (179 atoms): 3,418 s on 16 vCPUs (AMD EPYC).", "rev-vdW-DF2 relaxation of a slab in our DFT code (162 atoms): 446 s on 16 vCPUs (Intel Xeon).", "rev-vdW-DF2 single point on a slab in our DFT code, with a search for lower electronic states, 3 runs (162 to 179 atoms): 73 to 1,613 s each on 16 vCPUs (AMD EPYC, Intel Xeon).", "r²SCAN+rVV10 single point on a slab in our DFT code, with a search for lower electronic states, 2 runs (162 to 179 atoms): 229 to 547 s each on 16 vCPUs (AMD EPYC, Intel Xeon).", "optB88-vdW single point on a slab in our DFT code, with a search for lower electronic states, 2 runs (162 to 179 atoms): 88 to 137 s each on 16 vCPUs (AMD EPYC, Intel Xeon).", "RPBE single point on a slab in our DFT code, with a search for lower electronic states, 2 runs (162 to 179 atoms): 68 to 94 s each on 16 vCPUs (AMD EPYC, Intel Xeon).", "searches for saddles and their ends with a learned potential, and not DFT (179 atoms): 35 s on one shared H100.", "rev-vdW-DF2 force constants of an adsorbate by finite differences in our DFT code, 3 runs (179 atoms): 1,927 to 3,152 s each on 16 vCPUs (AMD EPYC, Intel Xeon)."]}